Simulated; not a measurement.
{"material": "amorphous Ga₁₃Se₈₇", "family": "selector and phase-change alloys", "design": {"base": "Se", "second": "Ga", "second_percent": 13, "third": null, "third_percent": 0, "fourth": null, "fourth_percent": 0}, "nominal_atomic_percent": {"Ga": 13.0, "Se": 87.0}, "method": "One cell of this glass, which learned potentials quenched from the melt and DFT then relaxed. One cell's values scatter about the glass's. The melts were cooled under a load, which was chosen to bring six trial glasses near their measured densities. So fast a quench leaves more disorder than a real glass has, and the composition may really crystallise or unmix. VASP then calculated the cells in r²SCAN+rVV10 at one k-point, without spin. A cell counts as relaxed if no force is over 0.15 eV/Å. A learned potential proposes how the ions follow a strain or a field, and directions in which it slides are pinned. That can leave one cell's modulus a fifth too high. The moduli are Voigt's averages, an upper bound. Neighbours are counted within 0.4 Å of the sum of their covalent radii but not across four-membered rings, and their means are over the atoms. The mean bond length averages each kind of bond's median. The formation energy is from the elements' crystals and molecules, whose runs had their own cutoff and k-meshes, with no correction. The electrons' responses are plain r²SCAN's. The spectrum is of independent electrons on a finer mesh, with the empty bands raised by HSE06's shift. Tauc's line is fitted where α is 100,000 to 400,000 per cm. The index is at 1550 nm, from that spectrum alone. The index leaves out the defects' absorption, below the Tauc gap or under 0.25 eV in r²SCAN. A nearly gapless cell's index can be a fifth from the others'.", "check_against_measurements": {"summary": "Against measurements on chalcogenide films and glasses, this method's mean error, and its root-mean-square error in a change, were: density 3% low and 4% (32 cases, and 1 with no value); Young's modulus 14% low and 20% (32 cases); index 7% high and 11% (18 cases); dielectric constant κ 4% high and 24% (8 cases, and 2 with no value); Tauc gap 22% low and 29% (27 cases). Over amorphous materials of all sorts, they were 1% high and 2% for 50 bond lengths, and 1% high and 13% for 53 coordination numbers. Between like materials the Tauc gap did no better than predicting no change. There were too few cases to judge dielectric constant κ. No formation energy or thermal conductivity was compared.", "properties": {"density": {"bar": "met", "least_change_taken_as_resolved": "10%"}, "Young's modulus": {"bar": "missed, with an error in a change of 20%, against a bar of 13% and 44% for predicting no change", "least_change_taken_as_resolved": "22%"}, "refractive index": {"bar": "missed, with an error in a change of 11%, against a bar of 3.5% and 22% for predicting no change", "least_change_taken_as_resolved": "13%"}, "mean bond length": {"bar": "missed, with an error in a change of 2.7% among films, against a bar of 2% and 22% for predicting no change", "least_change_taken_as_resolved": "4%"}, "mean coordination number": {"bar": "missed, with an error in a change of 13% (15% among films), against a bar of 10% and 69% for predicting no change", "least_change_taken_as_resolved": "17%"}}, "failed": {"Tauc gap, between like materials": "an error in a change of 29%, against a bar of 9% and 24% for predicting no change"}}, "atoms_in_the_cell": {"Ga": 12, "Se": 85}, "density_g_per_cm3": 4.297, "youngs_modulus_gpa": 14.026, "mean_coordination": 2.33, "mean_bond_length_angstrom": 2.383, "formation_energy_ev_per_atom": -0.107, "bulk_modulus_gpa": 11.318, "shear_modulus_gpa": 5.422, "failures": [], "structure_from_the_learned_potential": {"cubic_cell_side_angstrom": 14.273, "positions_angstrom": {"Ga": [[9.197, 7.312, 6.82], [7.063, 9.646, 5.317], [8.928, 13.772, 1.353], [6.094, 12.5, 13.169], [7.273, 10.189, 11.215], [5.295, 6.547, 5.904], [5.575, 1.536, 0.288], [10.171, 0.641, 4.935], [7.33, 4.97, 4.126], [8.716, 3.053, 1.72], [5.981, 8.855, 8.393], [4.072, 4.27, 3.609]], "Se": [[10.368, 0.321, 13.884], [6.494, 13.66, 0.965], [7.314, 5.601, 9.955], [13.998, 8.749, 2.8], [3.364, 8.641, 1.655], [3.662, 1.488, 1.741], [12.18, 14.222, 3.767], [10.485, 7.407, 0.969], [7.497, 5.597, 6.499], [5.521, 12.451, 6.329], [10.021, 12.016, 12.229], [1.271, 8.802, 7.516], [1.892, 11.225, 4.793], [8.19, 9.462, 7.49], [13.091, 4.089, 5.31], [13.266, 8.278, 7.884], [8.689, 2.283, 11.451], [14.008, 13.03, 14.158], [5.965, 2.981, 4.238], [1.611, 0.736, 5.152], [3.134, 7.242, 14.067], [3.633, 4.581, 11.687], [0.163, 2.692, 2.176], [6.95, 3.437, 0.214], [12.445, 6.176, 0.611], [4.407, 14.027, 8.759], [3.404, 12.159, 0.971], [9.06, 8.622, 10.892], [9.95, 1.297, 9.692], [4.64, 1.176, 12.299], [11.914, 12.92, 11.051], [13.748, 0.802, 6.309], [10.276, 8.005, 4.813], [12.212, 6.455, 12.489], [10.59, 6.869, 8.748], [0.088, 3.746, 11.048], [11.494, 4.707, 8.63], [10.772, 2.579, 0.283], [1.883, 10.41, 1.123], [0.227, 1.523, 8.408], [7.162, 10.457, 13.538], [11.159, 11.68, 5.738], [3.073, 3.751, 1.498], [12.236, 2.146, 2.869], [13.594, 11.812, 12.2], [5.341, 6.721, 9.351], [12.921, 6.082, 4.158], [10.015, 2.698, 6.2], [1.515, 13.273, 3.653], [14.228, 6.139, 11.516], [14.073, 10.191, 4.677], [8.586, 1.838, 7.822], [10.945, 9.453, 14.186], [8.489, 12.251, 10.441], [0.08, 2.447, 14.087], [13.556, 4.794, 7.542], [9.503, 13.18, 6.437], [8.037, 6.758, 11.855], [12.478, 10.214, 8.974], [2.343, 4.407, 5.252], [0.836, 13.824, 9.586], [6.768, 13.842, 11.267], [10.137, 3.756, 12.44], [3.69, 12.512, 12.945], [9.358, 11.676, 2.417], [5.79, 0.398, 5.473], [3.888, 8.661, 12.324], [5.405, 3.19, 11.246], [4.704, 1.517, 7.295], [2.3, 7.666, 9.254], [11.445, 11.014, 1.572], [5.302, 10.501, 9.932], [2.406, 12.852, 8.19], [12.817, 11.927, 7.392], [0.879, 6.854, 3.568], [2.099, 3.956, 9.961], [5.343, 6.362, 3.463], [3.697, 5.19, 7.042], [8.213, 8.298, 3.714], [4.845, 8.889, 6.21], [8.524, 1.06, 3.131], [6.396, 11.662, 4.274], [1.956, 9.144, 11.129], [9.394, 4.906, 3.0], [1.226, 0.499, 13.577]]}}, "structure_relaxed_by_dft": {"cubic_cell_side_angstrom": 14.289, "positions_angstrom": {"Ga": [[9.312, 7.358, 6.755], [7.084, 9.662, 5.366], [8.868, 13.82, 1.302], [6.153, 12.496, 13.145], [7.371, 10.198, 11.242], [5.349, 6.584, 5.998], [5.559, 1.571, 0.239], [10.109, 0.677, 4.912], [7.284, 4.95, 4.173], [8.674, 3.065, 1.687], [6.112, 8.848, 8.436], [3.997, 4.268, 3.827]], "Se": [[10.32, 0.381, 13.857], [6.417, 13.676, 0.933], [7.551, 5.59, 9.963], [13.876, 8.711, 2.701], [3.256, 8.681, 1.613], [3.695, 1.54, 1.77], [12.158, 0.073, 3.704], [10.235, 7.473, 0.78], [7.574, 5.656, 6.518], [5.472, 12.437, 6.357], [10.179, 12.094, 12.193], [1.455, 8.817, 7.542], [1.789, 11.158, 4.693], [8.292, 9.505, 7.477], [13.157, 4.016, 5.287], [13.445, 8.263, 7.852], [8.707, 2.328, 11.444], [13.756, 12.9, 0.152], [5.921, 2.968, 4.392], [1.569, 0.645, 5.117], [3.597, 7.277, 14.014], [3.49, 4.485, 11.681], [0.05, 2.861, 2.178], [6.943, 3.464, 0.133], [12.12, 6.09, 0.564], [4.365, 14.101, 8.866], [3.276, 12.111, 0.688], [9.191, 8.696, 10.833], [9.944, 1.365, 9.657], [4.596, 1.158, 12.278], [12.106, 12.982, 11.075], [13.72, 0.764, 6.275], [10.272, 8.053, 4.67], [12.253, 6.615, 12.476], [10.755, 6.918, 8.649], [14.264, 3.693, 11.13], [11.653, 4.755, 8.582], [10.749, 2.635, 0.241], [1.752, 10.327, 0.899], [0.245, 1.497, 8.366], [7.145, 10.411, 13.563], [11.182, 11.712, 5.627], [2.978, 3.771, 1.699], [12.133, 2.293, 2.876], [13.634, 11.791, 12.386], [5.557, 6.757, 9.533], [12.823, 5.981, 4.107], [9.997, 2.738, 6.18], [1.458, 13.234, 3.569], [0.046, 6.062, 11.826], [13.993, 10.116, 4.626], [8.55, 1.896, 7.805], [10.963, 9.527, 14.17], [8.591, 12.298, 10.443], [0.144, 2.266, 14.172], [13.713, 4.797, 7.483], [9.476, 13.159, 6.353], [8.372, 6.742, 11.837], [12.574, 10.216, 8.866], [2.356, 4.494, 5.575], [0.769, 13.9, 9.698], [6.914, 13.845, 11.263], [10.07, 3.897, 12.412], [3.76, 12.424, 12.715], [9.259, 11.699, 2.359], [5.855, 0.384, 5.598], [4.022, 8.872, 12.344], [5.296, 3.149, 11.154], [4.614, 1.529, 7.277], [2.408, 7.612, 9.282], [11.373, 10.979, 1.675], [5.438, 10.582, 9.89], [2.423, 12.825, 8.452], [12.882, 11.923, 7.278], [0.72, 6.809, 3.434], [1.928, 3.935, 9.943], [5.296, 6.355, 3.571], [3.88, 5.17, 7.264], [8.184, 8.387, 3.662], [4.887, 8.927, 6.29], [8.457, 1.081, 3.1], [6.399, 11.714, 4.323], [1.983, 9.024, 11.194], [9.313, 4.942, 2.978], [1.238, 0.193, 14.25]]}}, "run_times": ["melt and quench on a learned NEP in LAMMPS, and an anneal on PET-MAD-S 1.6, 6 runs (97 to 104 atoms): 991 to 1,168 s each on 4 vCPUs (AMD EPYC).", "r²SCAN+rVV10 relaxation in VASP, 6 runs (97 to 104 atoms): 974 to 2,947 s each on 16 vCPUs (AMD EPYC, Intel Xeon).", "r²SCAN response to a field in VASP, with no result, 3 runs: 71 to 178 s each on 16 vCPUs (AMD EPYC).", "r²SCAN+rVV10 elastic constants in VASP, 6 runs (97 to 104 atoms): 845 to 2,138 s each on 16 vCPUs (AMD EPYC, Intel Xeon).", "HSE06 levels in VASP, 4 runs (97 to 104 atoms): 288 to 481 s each on 16 vCPUs (AMD EPYC).", "r²SCAN optical spectrum in VASP, 4 runs (97 to 104 atoms): 441 to 938 s each on 16 vCPUs (AMD EPYC, Intel Xeon).", "r²SCAN response to a field in VASP (97 atoms): 4,477 s on 16 vCPUs (AMD EPYC).", "r²SCAN+rVV10 force constants in VASP (97 atoms): 739 s on 16 vCPUs (AMD EPYC)."]}